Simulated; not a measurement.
{"formula": "Dy3NiGaSe7", "space_group": "P6_3", "property": "lattice thermal conductivity", "of": {"temperature_K": 600}, "method": {"name": "the phonons' Boltzmann equation with three-phonon, four-phonon and isotope scattering but none by spins, and wave-like tunnelling between branches, on forces from r²SCAN", "program": "Our DFT code, phono3py 4.13 and FourPhonon 1.3, with our own scripts for the force constants", "known_error": "In our test of r²SCAN near 300 K on 7 crystals with such strongly damped phonons, it was typically a factor of 1.4 from the measured value, and mostly too low. None of those was a metal or a magnet, or held hydrogen."}, "notes": ["The crystal is taken as perfectly ordered, and any mixing of its elements on one kind of site, as in a solid solution, would usually lower the conductivity, and greatly if their masses differ widely.", "The conductivity is a mean over directions, for the perfect lattice as it is at 0 K, whether or not that survives to this temperature.", "The force constants were fitted to the forces in 30 randomly displaced supercells, with Born charges found by perturbation theory in our DFT code with PBEsol+U, on the crystal as relaxed in that, with a U of 6.2 eV on Ni.", "The strongest bonds set the cubic forces' share, which says little of a loosely held atom.", "The carriers' medians are weighted by the heat that each mode carries, and that of the free path needn't be the product of the other two. These medians follow whichever modes still carry the heat, so more scattering can raise them.", "Branches are counted from the lowest at each wavevector.", "The phonons' mesh has 225 wavevectors, and a listed mode's share of the heat is that of all its equivalent wavevectors together. The modes nearest Γ also stand for the longer waves that the mesh misses, so their shares, and those of the lowest frequencies, depend on the mesh.", "Tunnelling between branches is in the conductivity, and is left out of the shares of the heat and of the medians.", "The 4f levels of Dy, which scatter phonons and hold heat in a real crystal, are left out.", "An element's sites are numbered in the order in which the structure lists them.", "The heat capacity and the diffusivity too are the vibrations' alone.", "Wavevectors q are in the reciprocal axes of the conventional cell.", "Our tests of these vibrations against measurement had no crystal with a partly filled 4f shell in the core.", "The remaining notes are on the crystal's structure and ground state.", "Dy is calculated as trivalent, with its 4f electrons held in the core, so their moment and levels are left out. Its PAW file is pslibrary's, regenerated with an added f projector that was set by agreement with VASP.", "r²SCAN can choose the wrong magnetic order, or give one to a crystal that really has none."], "caution": "Some of these results are doubtful; see the notes after them.", "values": {"conductivity_W_per_m_K": 0.6, "conductivity_by_axis_W_per_m_K": {"a": 0.52, "b": 0.52, "c": 0.75}, "isotopically_pure_conductivity_W_per_m_K": 0.6, "conductivity_in_100_nm_grains_W_per_m_K": 0.53, "conductivity_by_axis_within_one_100_nm_grain_W_per_m_K": {"a": 0.48, "b": 0.48, "c": 0.64}, "frequency_below_which_heat_is_carried_in_100_nm_grains_cm-1": {"50%": 30, "90%": 81}, "percent_of_heat_by_the_lowest_three_branches_in_100_nm_grains": 71, "lattice_thermal_diffusivity_mm2_per_s": 0.34, "isochoric_heat_capacity_MJ_per_m3_K": 1.77, "heat_carriers": {"median_free_path_nm": 11, "median_speed_km_per_s": 1.9, "median_lifetime_ps": 5.5, "percent_of_heat_capacity_that_carries_half_the_heat": 0.46}, "frequency_below_which_heat_is_carried_cm-1": {"50%": 28, "90%": 72}, "percent_of_heat_by_frequency_cm-1": {"0 to 20": 27, "20 to 40": 46, "40 to 60": 12, "60 to 80": 8, "80 to 100": 2, "100 to 120": 2, "over 120": 4}, "percent_of_heat_by_branch": {"1": 26, "2": 25, "3": 24, "4": 4, "5": 1, "6": 1, "7 to 72": 18}, "modes_that_carry_the_most_heat": [{"branch": 3, "at": "q = (0, 0, 1/9)", "equivalent_wavevectors": 2, "frequency_cm-1": 22, "speed_km_per_s": 3.7, "lifetime_ps": 31, "percent_of_heat": 11.1}, {"branch": 1, "at": "q = (1/5, 0, 1/9)", "equivalent_wavevectors": 12, "frequency_cm-1": 19, "speed_km_per_s": 1.9, "lifetime_ps": 14, "percent_of_heat": 8.2}, {"branch": 3, "at": "q = (1/5, 0, 0)", "equivalent_wavevectors": 6, "frequency_cm-1": 27, "speed_km_per_s": 3.0, "lifetime_ps": 6.1, "percent_of_heat": 5.7}, {"branch": 3, "at": "q = (1/5, 0, 1/9)", "equivalent_wavevectors": 12, "frequency_cm-1": 34, "speed_km_per_s": 2.8, "lifetime_ps": 4.3, "percent_of_heat": 5.6}, {"branch": 2, "at": "q = (1/5, 0, 0)", "equivalent_wavevectors": 6, "frequency_cm-1": 17, "speed_km_per_s": 2.1, "lifetime_ps": 12, "percent_of_heat": 5.3}, {"branch": 2, "at": "q = (1/5, 0, 1/9)", "equivalent_wavevectors": 12, "frequency_cm-1": 20, "speed_km_per_s": 1.9, "lifetime_ps": 8.0, "percent_of_heat": 4.9}, {"branch": 1, "at": "q = (1/5, 0, 0)", "equivalent_wavevectors": 6, "frequency_cm-1": 16, "speed_km_per_s": 2.0, "lifetime_ps": 12, "percent_of_heat": 4.6}, {"branch": 2, "at": "q = (1/5, 0, 2/9)", "equivalent_wavevectors": 12, "frequency_cm-1": 28, "speed_km_per_s": 1.9, "lifetime_ps": 5.9, "percent_of_heat": 2.6}], "heat_capacity_weighted_anharmonic_linewidth_percent_of_frequency": 5.1, "cubic_forces_at_classical_thermal_displacements_percent_of_harmonic": 25, "four_phonon_percent_of_heat_carrying_phonons_scattering": 12, "tunnelling_percent_of_conductivity": 36}, "structure": {"cell": {"a": 9.965, "c": 6.469}, "sites": [["Dy", "6c", 0.1597, 0.376, 0], ["Ni", "2a", 0, 0, 0.1676], ["Ga", "2b", "1/3", "2/3", 0.5761], ["Se", "2b", "1/3", "2/3", 0.2079], ["Se", "6c", 0.0841, 0.5631, 0.7327], ["Se", "6c", 0.1047, 0.235, 0.404]], "relaxed_in": "r²SCAN", "starting_structure": "a calculated one from the Materials Project"}, "ground_state": {"method": "r²SCAN", "program": "our DFT code", "energy_above_hull_meV_per_atom": 26, "magnetic_order_without_4f_moments": "antiferromagnetic"}, "notes_on_the_results": {"notes": ["The forces are those of the antiferromagnetic state that was calculated, at 0 K. Its spins then have less symmetry than the crystal, so the fit averages the force constants over their domains, and misses the harmonic forces by 0.6%. Heat that the spins carry is left out, and so is their scattering of phonons. That scattering would lower the lattice's part, above all where the spins are disordered. In our test at 300 K, MnF₂, MnO and MnTe, and NiO and Fe₂O₃ with a U, came out at 0.7 to 1.4 times their measured conductivities, but Cr₂O₃ at 3.4 times.", "The conductivity would be 9% higher without four-phonon scattering, and unchanged in the relaxation-time approximation.", "Our own correction for the longest sound waves, which phono3py's mesh samples poorly, gives 12% of the conductivity.", "The grains' walls are taken to scatter every phonon. The conductivity in grains includes 0.22 W/(m K) of tunnelling, which was calculated again with the walls' scattering added to the modes' widths. The values by axis within one grain include tunnelling.", "Tunnelling isn't calculated again for the mean values without four-phonon scattering and with one isotope of each element, but is held at 0.22 W/(m K).", "By the fitted force constants, the lowest optical mode at Γ is 38 cm⁻¹, moving the atoms mostly perpendicular to c, with 74% of its kinetic energy on Dy and 25% on Se (15% on Se2); and the lowest mode of the waves that double the cell, at M, is 31 cm⁻¹, moving the atoms mostly perpendicular to c, with 56% of its kinetic energy on Dy and 38% on Se (23% on Se2). Under 40 cm⁻¹ the fit can be off by tens of cm⁻¹, and can hide a weak instability. A mode can be low because its atoms are heavy, so these shares needn't show which atom is held most loosely.", "At 600 K its phonons are strongly damped. Heat then also shifts their frequencies, which is left out, and can change the value by a third or more.", "A separate calculation of its harmonic spectrum, by frozen waves, found no imaginary mode at its own wavevectors.", "The remaining notes are on the crystal's structure and ground state.", "Without a U, the gap in r²SCAN of a compound with moments on an open d shell can be several times too narrow."]}, "run_times": {"this_property": ["Drawing of randomly displaced supercells: 3 s on 4 vCPUs (AMD EPYC).", "Our DFT code, r²SCAN single point, 32 runs (spin-polarised): from 1.7 min (192 atoms, 1 k-point) to 13 min (240 atoms, 2 k-points) on 16 vCPUs, summing to 3.1 h.", "Our DFT code, r²SCAN single point, 2 runs (240 atoms, 2×2×2 k-mesh, spin-polarised): 18 to 21 min each on 32 vCPUs.", "Our DFT code, PBEsol+U single point, 2 runs (48 atoms, spin-polarised): 89 s (12 k-points) and 20 min (40 k-points) on 16 vCPUs.", "Our DFT code, PBEsol+U relaxation (48 atoms, 12 k-points, spin-polarised, 8 steps): 13 min on 16 vCPUs (AMD EPYC).", "Our DFT code, PBEsol+U single point with band energies (48 atoms, 40 k-points, bands at 45 k-points, spin-polarised): 11 min on 32 vCPUs (AMD EPYC).", "Our DFT code, PBEsol+U single point with band energies (48 atoms, 40 k-points, bands at 20 k-points, spin-polarised): 16 min on 16 vCPUs (AMD EPYC).", "Our DFT code, PBEsol+U DFPT permittivity and Born charges with their ground state (48 atoms, 24 k-points, spin-polarised): 2.7 h on 32 vCPUs (Intel Xeon).", "phono3py and FourPhonon, phonon Boltzmann transport with three-phonon scattering and randomly sampled four-phonon processes, after a fit of force constants to given forces (24 atoms, 225 three-phonon q-points): 3.2 min on 16 vCPUs (AMD EPYC).", "Together these used 177 vCPU-hours."]}}